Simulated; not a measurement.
{"formula": "Bi2MoO6", "space_group": "P2_1/c", "property": "the electronic and static permittivities, Born charges and optical vibrations at Γ", "method": {"name": "the dielectric response, starting from the crystal as relaxed in r²SCAN+D4", "program": "our DFT code", "run_in": "r²SCAN+D4", "as_run": ["Our DFT code calculated the response to a field by perturbation theory in r²SCAN, and the vibrations at Γ from displacements in r²SCAN+D4, for the relaxed crystal."], "by_quantity": ["birefringence: r²SCAN, of the electrons alone, at long wavelengths; in size", "electronic permittivity: r²SCAN", "refractive index: r²SCAN, of the electrons alone, at long wavelengths"], "in_general": "Perturbation theory gives the electronic permittivity and, except in most magnets, the Born charges. Where it can't take the ground state's functional, another stands in. Harmonic vibrations give the ions' part. Against measurements, r²SCAN's electronic permittivity was typically 5% off (HSE06's 2%), at worst 31% high or 66% low, and the top frequency 3%. Across 120 crystals, r²SCAN's static permittivity was typically 4% off below 20, and 21% above. Our DFT code gives the electrons' response and force constants. A repeat uses VASP. Our own scripts take slopes where runs give only forces or Berry phases, impose symmetry and sum rules, find the modes, and apply Gonze and Lee's formulas."}, "notes": ["Our DFT code calculated the response to a field by perturbation theory in r²SCAN, and the vibrations at Γ from displacements in r²SCAN+D4, for the relaxed crystal."], "structure": {"cell": {"a": 17.268, "b": 22.509, "c": 5.574, "beta": 90.54}, "sites": [["Bi", "4e", 0.0719, 0.1926, 0.0194], ["Bi", "4e", 0.0895, 0.6908, 0.0672], ["Bi", "4e", 0.0904, 0.5692, 0.4949], ["Bi", "4e", 0.241, 0.5695, 0.9984], ["Bi", "4e", 0.2412, 0.1952, 0.4976], ["Bi", "4e", 0.243, 0.6888, 0.5626], ["Bi", "4e", 0.4054, 0.694, 0.992], ["Bi", "4e", 0.4104, 0.0648, 0.4972], ["Mo", "4e", 0.0841, 0.0677, 0.5013], ["Mo", "4e", 0.2649, 0.0619, 0.001], ["Mo", "4e", 0.416, 0.1842, 0.006], ["Mo", "4e", 0.4182, 0.5578, 0.5071], ["O", "4e", 0.0141, 0.0938, 0.7049], ["O", "4e", 0.0139, 0.2488, 0.2768], ["O", "4e", 0.0349, 0.04, 0.251], ["O", "4e", 0.0429, 0.6542, 0.4077], ["O", "4e", 0.1381, 0.0087, 0.6259], ["O", "4e", 0.1377, 0.133, 0.4085], ["O", "4e", 0.1648, 0.6149, 0.7483], ["O", "4e", 0.1673, 0.7495, 0.2596], ["O", "4e", 0.1728, 0.6159, 0.25], ["O", "4e", 0.1796, 0.2488, 0.7481], ["O", "4e", 0.2036, 0.0086, 0.1232], ["O", "4e", 0.2067, 0.1163, 0.8726], ["O", "4e", 0.2988, 0.6509, 0.9049], ["O", "4e", 0.3126, 0.0992, 0.2545], ["O", "4e", 0.3178, 0.0274, 0.7567], ["O", "4e", 0.3403, 0.229, 0.121], ["O", "4e", 0.3478, 0.7456, 0.2528], ["O", "4e", 0.3514, 0.6061, 0.3705], ["O", "4e", 0.3668, 0.5094, 0.7082], ["O", "4e", 0.3719, 0.1398, 0.7732], ["O", "4e", 0.4586, 0.1434, 0.2479], ["O", "4e", 0.4714, 0.5227, 0.2703], ["O", "4e", 0.4774, 0.6007, 0.6981], ["O", "4e", 0.4884, 0.2279, 0.8786]], "relaxed_in": "r²SCAN+D4", "starting_structure": "a measured one from the Crystallography Open Database"}, "values": {"electronic_permittivity": "5.11 (in r²SCAN)", "static_permittivity": 28.9, "refractive_index": "2.261 (in r²SCAN)", "birefringence": "0.028 (in r²SCAN)", "lowest_optical_vibration_at_Γ_in_cm⁻¹": 23, "highest_vibration_at_Γ_without_the_longitudinal_shift_in_cm⁻¹": 926, "highest_vibration_at_Γ_with_the_longitudinal_shift_in_cm⁻¹": 927}, "notes_on_the_results": {"notes": ["Electronic permittivity ε∞, with the ions held: 5.09 along b, and from 5.06 to 5.19 in the plane of a and c, with a mean of 5.11. Well below the gap and above the vibrations, the mean gives a refractive index of 2.261, and the birefringence is 0.028.", "Born charges in e, as means over directions, with their range over an element's sites: Bi +4.15 to +5.70, Mo +4.86 to +5.26, O −2.76 to −1.91.", "Static permittivity, with the ions free and the cell held: 25.2 along b, and from 27.1 to 34.2 in the plane of a and c, with a mean of 28.9. Of the 23.7 that the ions add to the mean, 1.92 comes from the vibration at 66 cm⁻¹ (kinetic energy 71% Bi and 20% O). The lowest vibration that adds 0.1 or more is at 31 cm⁻¹ (59% Bi, 23% Mo and 18% O), and adds 0.12. The polar vibrations' mean frequency, weighted by what each adds and taken over inverse squares, is 71 cm⁻¹.", "Optical vibrations at Γ, without the longitudinal shift, run from 23 to 926 cm⁻¹, and number 429. The lowest one's kinetic energy is 72% Bi, 15% O and 14% Mo, and the highest one's 94% O. With the field that a long polar wave brings, the highest frequency in any direction is 927 cm⁻¹."]}, "run_times": {"this_calculation": ["Our DFT code, r²SCAN+D4 finite-difference Γ-point phonons with their ground state (144 atoms, 8 k-points): 11 h on 16 vCPUs (AMD EPYC).", "Our DFT code, r²SCAN DFPT permittivity and Born charges with their ground state (144 atoms, 8 k-points, further k-points of its own for the field's response): 13 min on 16 vCPUs (Intel Xeon).", "Together these used 187 vCPU-hours."]}}